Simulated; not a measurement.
{"material": "amorphous SiO₂/largely crystalline HfO₂ with an oxide layer of 75% Mg and 25% Ge", "family": "dipole layers between amorphous silica and largely crystalline hafnia", "design": {"dopant": "Ge", "codopant": "Mg", "share": 75}, "added_cations_1e14_per_cm2": {"Ge": 1.81, "Mg": 5.44}, "method": "Learned potentials made this structure. NEP89 quenched the two films, and PET-MAD relaxed them, and then, with every mass set to 25 u, melted the middle of the stack at 5000 K, held it at 3200 K for 4.5 ps, cooled it to 1400 K in 9 ps and then to 100 K, and relaxed it. r²SCAN at 500 eV (PAW, Γ point, dipole correction) then relaxed it for up to 12 steps, towards 0.12 eV/Å. Atoms tagged 0 stayed where the potentials put them, and those tagged 2 moved as one body. The undoped stacks' and crystalline oxides' values were calculated beforehand in the DFT code, with the same PAW files. A threshold shift is the vacuum step of a blank, which is the same stack with a layer of HfO₂, less this stack's.", "check_against_measurements": "This method missed its check: for six elements, differences between mean shifts were 0.32 V off, where 0.25 was allowed and predicting no change gives 0.44. That supports a large change's direction, and not its size. The other quantities are unchecked. No measured shift was compared for Ge.", "limits": "There is no silicon channel, gate metal or fixed charge, and the layer was put at the interface by hand. The potentials have no explicit long-range electrostatics. PET-MAD's energies favour large dipoles more than r²SCAN's do, so it probably exaggerates differences between layers. The slab's free faces can set its gap. The melt's height is fixed by an assumed volume for each oxide, which the added thickness mostly repeats.", "note": "This is one small glass. Its step scatters from glass to glass by 0.6 to 1.2 V, depending on the layer, so only the mean of many is a prediction. A state's shares are as the DFT code divides it among the atoms, and another division would give other shares.", "zero_of_the_shifts": "The blank only adds HfO₂ to HfO₂, which should shift nothing, yet its vacuum step lies 0.26 ± 0.05 V from that of the stack with no layer, for an unknown cause. So the zero of these shifts is unsure by about that much, and those from the blank were mostly more negative than the measured ones.", "threshold_shift_of_all_cells_V": {"mean": -0.305, "standard_error": 0.086, "cells": 127, "mean_from_the_stack_with_no_layer": -0.042}, "r2SCAN": {"vacuum_step_hafnia_less_silica_eV": -1.832, "slab_gap_eV": 3.771, "highest_filled_state_shares": {"O": 0.94, "Si": 0.03, "Hf": 0.01, "Ge": 0.0, "Mg": 0.01}, "lowest_empty_state_shares": {"O": 0.4, "Si": 0.0, "Hf": 0.6, "Ge": 0.0, "Mg": 0.01}, "threshold_shift_V": 0.215, "largest_force_left_eV_per_angstrom": 0.06, "dopants": {"Ge": {"effective_coordination_number": 4.4, "oxygen_bond_angstrom": 1.807, "share_of_its_oxygens_on_Si": 0.2, "share_of_its_oxygens_on_Hf": 0.9}, "Mg": {"effective_coordination_number": 4.2, "oxygen_bond_angstrom": 2.04, "share_of_its_oxygens_on_Si": 0.26, "share_of_its_oxygens_on_Hf": 0.78}}, "Si_O_Si_bridges": 42, "oxygens_on_one_Si": 12, "O_O_bonds": 0}, "structure_from_the_learned_potentials": {"cell_angstrom": [10.5, 10.5, 28.0], "elements": "O O O O Si O Si O O O O O Si O O Si Si Si O Si Si O O O Si O Si O O Si O O O Si O O O O O Si Si O O Si O O O O O Si Si O O O O O O Si Si O Si O O O Si Si O O Si O O Si O O Hf Hf O O O O O O O O O Hf Hf O Hf O Hf Hf Hf Hf O O Hf O Hf O O O O O O O O Hf Hf O Hf Hf Hf O O O Hf O O O O O O Hf O Hf O O O O O O Hf Hf O O O Hf O O O O Hf Hf O O Ge O Mg Mg Ge O O O Mg Mg O O Mg Mg O O", "tags": "101100001101111010111001000011101101111100010001011101000000111001010010112112121122211212111222212212111212222211222221211211111212212111122212111111111111111111", "positions_angstrom": [[4.358, 8.826, 9.761], [8.443, 6.073, 7.841], [4.78, 4.21, 13.96], [5.432, 10.149, 11.996], [9.724, 2.888, 8.323], [2.887, 0.908, 8.027], [4.263, 3.494, 6.995], [10.034, 6.24, 5.831], [1.002, 8.967, 10.065], [8.55, 10.334, 13.972], [4.219, 4.968, 6.328], [9.32, 6.28, 10.473], [3.388, 1.862, 9.273], [5.34, 6.418, 10.1], [0.732, 2.018, 15.573], [7.697, 0.242, 5.852], [1.542, 3.383, 11.389], [8.454, 5.959, 6.208], [0.236, 2.571, 11.99], [1.932, 1.816, 16.633], [6.191, 5.294, 10.919], [3.634, 6.554, 8.19], [2.22, 6.694, 6.026], [0.961, 4.86, 11.032], [1.938, 1.7, 6.941], [7.77, 4.581, 5.618], [6.352, 8.117, 6.112], [4.83, 7.526, 5.968], [7.333, 4.722, 9.83], [9.562, 1.577, 11.235], [9.891, 0.062, 11.503], [3.028, 2.708, 6.239], [8.918, 8.837, 9.053], [8.73, 5.358, 9.269], [8.655, 2.882, 7.135], [9.378, 1.97, 9.652], [6.872, 5.936, 12.174], [2.61, 3.779, 12.543], [2.229, 2.408, 10.292], [4.98, 0.683, 13.168], [7.491, 9.409, 8.495], [9.236, 10.458, 5.409], [0.541, 7.594, 7.926], [1.738, 8.149, 11.287], [6.641, 9.567, 5.38], [3.904, 3.24, 8.587], [10.012, 4.357, 8.957], [6.709, 9.932, 9.793], [6.643, 8.289, 7.695], [4.039, 7.213, 9.639], [4.25, 3.585, 12.598], [2.352, 8.959, 12.528], [7.672, 0.173, 7.486], [0.478, 7.347, 12.05], [0.144, 10.117, 7.694], [0.609, 8.67, 5.525], [5.844, 3.1, 6.824], [0.024, 8.908, 8.774], [0.727, 7.261, 6.326], [7.322, 1.73, 5.3], [10.349, 5.852, 11.661], [1.548, 0.501, 17.561], [2.754, 7.07, 10.634], [1.306, 0.767, 5.769], [0.179, 10.134, 6.063], [5.214, 10.065, 10.374], [0.671, 2.4, 7.742], [9.741, 5.271, 13.047], [3.73, 6.478, 6.592], [7.495, 7.1, 5.566], [4.523, 0.966, 9.966], [7.357, 3.101, 6.207], [9.973, 5.508, 19.03], [4.623, 8.703, 19.028], [7.462, 7.109, 22.272], [3.762, 3.785, 18.438], [3.816, 7.057, 14.566], [8.61, 1.859, 22.7], [7.485, 1.02, 16.274], [8.936, 3.611, 20.887], [8.859, 1.681, 18.739], [9.787, 8.868, 19.038], [3.36, 5.356, 22.697], [0.962, 3.606, 20.694], [0.923, 8.859, 22.652], [3.467, 10.487, 18.398], [0.704, 4.916, 17.483], [8.612, 8.857, 22.7], [8.013, 3.679, 18.78], [6.211, 3.611, 20.687], [2.99, 8.791, 14.49], [5.646, 1.812, 16.489], [0.692, 9.004, 17.354], [7.463, 3.609, 22.273], [3.366, 8.863, 22.696], [6.17, 8.861, 22.641], [4.802, 8.861, 21.166], [1.14, 8.687, 15.315], [10.054, 8.86, 21.178], [3.365, 1.86, 22.696], [7.176, 8.456, 18.107], [3.682, 3.609, 20.879], [8.987, 7.821, 14.098], [2.345, 5.225, 18.72], [4.077, 1.863, 19.077], [3.686, 7.11, 20.887], [1.375, 7.014, 17.41], [4.802, 1.861, 21.166], [7.465, 0.108, 22.273], [0.921, 1.861, 22.654], [10.053, 1.86, 21.179], [2.215, 3.608, 22.276], [9.31, 1.732, 16.613], [5.454, 0.114, 17.599], [8.935, 7.112, 20.881], [6.165, 5.36, 22.644], [2.215, 7.109, 22.277], [6.212, 7.108, 20.685], [0.964, 7.112, 20.693], [4.706, 5.44, 19.157], [3.685, 0.112, 20.88], [4.8, 7.021, 17.176], [6.863, 5.925, 15.238], [2.22, 0.109, 22.278], [6.312, 8.878, 15.574], [3.051, 7.146, 18.591], [7.477, 5.615, 18.56], [4.095, 10.428, 14.246], [2.126, 8.946, 18.876], [0.918, 5.364, 22.645], [8.843, 2.611, 14.702], [8.608, 5.362, 22.696], [4.799, 5.359, 21.168], [5.012, 5.626, 15.356], [6.169, 1.862, 22.64], [6.457, 2.882, 17.924], [9.461, 7.578, 16.677], [8.809, 7.151, 18.501], [1.865, 3.16, 17.58], [8.938, 0.109, 20.887], [0.964, 0.108, 20.697], [6.213, 0.109, 20.687], [8.262, 9.046, 15.554], [10.049, 5.363, 21.172], [3.577, 9.186, 16.655], [4.305, 1.966, 12.519], [7.957, 1.47, 13.708], [4.557, 4.028, 16.653], [10.454, 3.72, 14.208], [6.0, 6.806, 18.734], [5.364, 8.813, 17.049], [9.413, 3.69, 17.3], [3.516, 1.524, 16.45], [9.586, 10.185, 16.721], [9.57, 9.128, 12.679], [8.015, 10.336, 18.938], [8.171, 1.982, 12.054], [0.553, 5.119, 15.525], [7.947, 6.099, 13.665], [0.087, 6.955, 15.026], [5.08, 4.138, 11.314], [6.207, 1.391, 14.099]]}, "structure_after_r2SCAN": {"cell_angstrom": [10.5, 10.5, 28.0], "elements": "O O O O Si O Si O O O O O Si O O Si Si Si O Si Si O O O Si O Si O O Si O O O Si O O O O O Si Si O O Si O O O O O Si Si O O O O O O Si Si O Si O O O Si Si O O Si O O Si O O Hf Hf O O O O O O O O O Hf Hf O Hf O Hf Hf Hf Hf O O Hf O Hf O O O O O O O O Hf Hf O Hf Hf Hf O O O Hf O O O O O O Hf O Hf O O O O O O Hf Hf O O O Hf O O O O Hf Hf O O Ge O Mg Mg Ge O O O Mg Mg O O Mg Mg O O", "tags": "101100001101111010111001000011101101111100010001011101000000111001010010112112121122211212111222212212111212222211222221211211111212212111122212111111111111111111", "positions_angstrom": [[4.367, 8.794, 9.74], [8.443, 6.073, 7.841], [4.887, 4.046, 13.848], [5.462, 10.083, 11.956], [9.724, 2.888, 8.323], [2.887, 0.908, 8.027], [4.263, 3.494, 6.995], [10.034, 6.24, 5.831], [1.019, 8.948, 10.046], [8.523, 10.21, 13.81], [4.219, 4.968, 6.328], [9.314, 6.266, 10.468], [3.398, 1.852, 9.263], [5.362, 6.378, 10.073], [0.812, 1.829, 15.369], [7.697, 0.242, 5.852], [1.557, 3.362, 11.358], [8.454, 5.959, 6.208], [0.234, 2.575, 11.973], [2.058, 1.657, 16.387], [6.173, 5.207, 10.865], [3.634, 6.554, 8.19], [2.22, 6.694, 6.026], [0.99, 4.837, 10.985], [1.938, 1.7, 6.941], [7.77, 4.581, 5.618], [6.352, 8.117, 6.112], [4.83, 7.526, 5.968], [7.34, 4.675, 9.791], [9.588, 1.557, 11.191], [9.95, 0.055, 11.456], [3.028, 2.708, 6.239], [8.918, 8.835, 9.06], [8.725, 5.347, 9.257], [8.655, 2.882, 7.135], [9.388, 1.96, 9.628], [6.822, 5.795, 12.156], [2.639, 3.732, 12.501], [2.221, 2.37, 10.271], [4.972, 0.6, 13.114], [7.491, 9.409, 8.495], [9.236, 10.458, 5.409], [0.541, 7.594, 7.926], [1.781, 8.112, 11.226], [6.641, 9.567, 5.38], [3.904, 3.24, 8.587], [10.012, 4.357, 8.957], [6.715, 9.934, 9.785], [6.643, 8.289, 7.695], [4.064, 7.181, 9.625], [4.271, 3.487, 12.507], [2.444, 8.943, 12.409], [7.672, 0.173, 7.486], [0.531, 7.311, 12.011], [0.144, 10.117, 7.694], [0.609, 8.67, 5.525], [5.844, 3.1, 6.824], [0.024, 8.908, 8.774], [0.727, 7.261, 6.326], [7.322, 1.73, 5.3], [10.382, 5.827, 11.615], [1.716, 0.339, 17.333], [2.773, 7.007, 10.597], [1.306, 0.767, 5.769], [0.179, 10.134, 6.063], [5.215, 10.039, 10.343], [0.671, 2.4, 7.742], [9.786, 5.248, 13.005], [3.73, 6.478, 6.592], [7.495, 7.1, 5.566], [4.528, 0.942, 9.942], [7.357, 3.101, 6.207], [10.063, 5.306, 18.786], [4.753, 8.509, 18.79], [7.599, 6.921, 22.018], [3.839, 3.612, 18.227], [3.945, 6.9, 14.334], [8.746, 1.671, 22.446], [7.609, 0.585, 16.141], [9.073, 3.422, 20.633], [9.048, 1.505, 18.544], [9.908, 8.686, 18.803], [3.496, 5.167, 22.444], [1.099, 3.418, 20.44], [1.06, 8.67, 22.399], [3.564, 10.311, 18.224], [0.838, 4.751, 17.245], [8.748, 8.669, 22.446], [8.212, 3.557, 18.508], [6.347, 3.423, 20.433], [3.091, 8.614, 14.332], [5.773, 1.576, 16.252], [0.855, 8.805, 17.106], [7.599, 3.421, 22.02], [3.502, 8.674, 22.442], [6.306, 8.672, 22.387], [4.938, 8.673, 20.913], [1.236, 8.456, 15.082], [10.19, 8.672, 20.924], [3.501, 1.672, 22.442], [7.327, 8.294, 17.793], [3.818, 3.421, 20.625], [8.984, 7.754, 13.939], [2.432, 5.042, 18.547], [4.283, 1.69, 18.821], [3.822, 6.922, 20.633], [1.5, 6.825, 17.222], [4.938, 1.673, 20.912], [7.602, -0.08, 22.019], [1.057, 1.673, 22.401], [10.19, 1.672, 20.925], [2.352, 3.42, 22.023], [9.407, 1.515, 16.431], [5.492, -0.094, 17.358], [9.071, 6.924, 20.628], [6.302, 5.172, 22.39], [2.352, 6.921, 22.024], [6.348, 6.92, 20.431], [1.101, 6.924, 20.439], [4.816, 5.27, 18.916], [3.822, -0.076, 20.626], [4.86, 6.85, 16.958], [6.993, 5.737, 15.186], [2.356, -0.079, 22.024], [6.319, 8.672, 15.318], [3.147, 6.95, 18.411], [7.586, 5.449, 18.347], [4.136, 10.316, 14.191], [2.243, 8.764, 18.688], [1.054, 5.176, 22.391], [8.838, 2.457, 14.614], [8.744, 5.174, 22.442], [4.935, 5.171, 20.915], [5.131, 5.486, 15.205], [6.306, 1.674, 22.386], [6.793, 2.7, 17.492], [9.593, 7.393, 16.448], [8.933, 6.977, 18.248], [1.977, 2.992, 17.345], [9.074, -0.079, 20.633], [1.1, -0.08, 20.444], [6.349, -0.08, 20.433], [8.274, 8.935, 15.454], [10.186, 5.174, 20.918], [3.598, 8.999, 16.462], [4.284, 1.867, 12.453], [7.967, 1.344, 13.586], [4.68, 3.921, 16.511], [10.476, 3.566, 14.081], [6.112, 6.636, 18.472], [5.394, 8.632, 16.795], [9.607, 3.502, 17.06], [3.648, 1.451, 16.187], [9.779, 10.004, 16.501], [9.598, 9.065, 12.566], [8.211, 10.155, 18.669], [8.168, 1.938, 11.966], [0.696, 4.972, 15.305], [7.962, 6.048, 13.574], [0.112, 6.776, 14.72], [5.054, 4.037, 11.194], [6.22, 1.315, 14.039]]}, "run_times": ["melt and quench of 2 cells with the learned potential PET-MAD, 64 runs (162 atoms): 1,965 to 5,062 s each on 4 vCPUs (AMD EPYC, Intel Xeon).", "r²SCAN relaxation, 128 runs (162 atoms): 95 to 1,274 s each on 16 vCPUs (AMD EPYC, Intel Xeon).", "HSE06 single point, 3 runs (162 atoms): 422 to 584 s each on 16 vCPUs (AMD EPYC)."]}